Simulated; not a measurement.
{"formula": "LaAuS2", "space_group": "Pc", "property": "spontaneous polarisation and its reversal", "method": {"name": "r²SCAN+rVV10, by the Berry phase along a path from a relaxed non-polar structure, at 0 K", "program": "The DFT code, with our own scripts for that structure, the path, the branch and the barrier", "known_error": "In our tests on 22 ferroelectric phases, the polarisation at 0 K was typically 28% from the one measured at finite temperature and usually too high, by half or more in all five with barriers under 5 meV per atom. At worst it was 6.6 times the measured one in SrBi₂Ta₂O₉ and 3.5 times in Sn₂P₂S₆, or 1.9 and 2.3 times other published values, which we took up only after seeing those misses. No measurement tests the barrier or the field."}, "notes": ["The polarisation is the change from the reference, a non-polar structure halfway to the reversed crystal, on the one branch that the Berry phase follows over 6 points of a path from there to the crystal, which are interpolated and not relaxed. It is the charge that this route carries, and one that moves other atoms, or turns whole molecules, can give another size or the opposite sign.", "The components add as vectors along the cell's oblique axes, and so aren't projections.", "The reference was relaxed with its symmetry held, and is given with its own axes, origin and order of sites.", "The shifts of the crystal's sites run from the reference to the crystal, and are measured from the mean of the S atoms.", "The reference is the top of the path. Another route could be easier.", "The ideal field comes from the path's steepest slope of the energy against the polarisation, with the whole crystal turning over at once. Real crystals switch at far lower fields, by moving the walls between domains, if they don't break down first.", "References were sought only in the crystal's primitive cell. An antipolar order that needs a larger cell wasn't tried, and could lie far lower, even below the crystal.", "The values leave out spin–orbit coupling.", "The remaining notes are on the crystal's structure and ground state.", "The gap in r²SCAN+rVV10 is typically 20 to 30% too narrow, by our tests.", "With spin–orbit coupling a gap in r²SCAN+rVV10 is usually too narrow, so it needn't be nearer the real one than the gap without."], "caution": "Some of these results are doubtful; see the notes after them.", "values": {"spontaneous_polarisation_μC_per_cm2": 3.5, "switching_barrier_upper_bound_meV_per_atom": 0.4, "polar_well_depth_upper_bound_meV_per_atom": 0.4, "ideal_switching_field_upper_bound_MV_per_cm": 1.0, "its_components_along_the_axes_μC_per_cm2": {"a": 4.3, "c": 3.8}, "quanta_between_branches_μC_per_cm2": {"a": 32.2, "c": 51.6}, "shifts_along_the_polarisation_Å": {"La": 0.18, "Au": -0.12, "S1": -0.18, "S2": 0.18}, "reference_band_gap_eV": 1.92, "reference_energy_above_the_crystal_meV_per_atom": 0.4, "reference_structure": {"space_group": "P2/c", "cell": {"a": 4.471, "b": 9.077, "c": 7.015, "beta": 128.22}, "sites": [["La", "2e", 0, 0.359, 0.25], ["Au", "2a", 0, 0, 0], ["S", "2f", 0.5, 0.1564, 0.25], ["S", "2f", 0.5, 0.5651, 0.25]]}}, "structure": {"cell": {"a": 4.464, "b": 9.034, "c": 7.159, "beta": 129.67}, "sites": [["La", "2a", 0, 0.1423, 0], ["Au", "2a", 0.4356, 0.5, 0.1821], ["S", "2a", 0.4194, 0.3422, 0.9258], ["S", "2a", 0.4989, 0.0644, 0.4993]], "relaxed_in": "r²SCAN+rVV10", "starting_structure": "a calculated one from the Alexandria database"}, "ground_state": {"method": "r²SCAN+rVV10", "program": "dft", "energy_above_hull_meV_per_atom": 118, "magnetic_order": "none"}, "notes_on_the_results": {"notes": ["So low a barrier is near the least that the calculation resolves, and heat or zero-point motion may leave the real crystal non-polar.", "The path has a gap at every point that was calculated.", "The search went on to far references, which take a large shear, or a shift of over 1.2 Å for some atom or 0.56 Å as a root mean square, but any that DFT was given couldn't be relaxed, or changed too far as it relaxed.", "The remaining notes are on the crystal's structure and ground state.", "Another structure of this formula, one from Alexandria in space group Pnnm, lies 60 meV per atom below the crystal."]}, "run_times": {"this_property": ["r²SCAN+rVV10 relaxation, 2 runs (8 atoms, 40 k-points): 23 s (5 steps) and 42 s (11 steps) on 4 vCPUs (Intel Xeon).", "r²SCAN+rVV10 relaxation, 2 runs (8 atoms): 9 s (392 k-points, 5 steps) and 15 s (168 k-points, 6 steps) on 16 vCPUs.", "r²SCAN+rVV10 single point (8 atoms, 168 k-points): 11 s on 4 vCPUs (AMD EPYC).", "r²SCAN+rVV10 single point with band energies (8 atoms, 40 k-points, bands at 109 k-points): 7 s on 16 vCPUs (Intel Xeon).", "r²SCAN+rVV10 single point with band energies (8 atoms, 40 k-points, bands at 10 k-points): 6 s on 4 vCPUs (AMD EPYC).", "r²SCAN+rVV10 single point with Berry-phase polarisation, 6 runs (8 atoms, 192 k-points): 16 to 20 s each on 4 vCPUs (AMD EPYC), summing to 1.9 min.", "Together these used 21 vCPU-minutes."]}}